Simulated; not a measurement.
{"film": "amorphous InGaZnO₄", "defect": "one H in an oxygen vacancy", "method": "Plane-wave PAW DFT in VASP 6.6.1, with the potentials In_d, Ga_d_GW, Zn, O and H, at 450 eV, in a periodic amorphous cell of about 72 metal atoms, made self-consistent at the one k-point (¼, ¼, ¼). Each run begins with a rough one in PBEsol, which in a charged cell gives a BRMIX warning, as it starts from neutral atoms. Every run is a single point at a structure that r²SCAN relaxed in our DFT code, in a cell that a learned potential had quenched. A defect's structure is a minimum from a search about one site. It needn't be the lowest there, nor its charge the stable one. The cell has one defect for about 100 O, and a uniform background cancels any charge. Its O are matched to the perfect film's by the least movement, which also names any vacant site, and a distance from the defect is from the nearest of that site and its H. r²SCAN and LAK are meta-GGAs, and HSE06 is a screened hybrid. A quadrupole coupling, as NMR sees it, is C_Q = eQV_zz/h, where V_zz is the largest principal value in size of the electric field gradient at the nucleus, with the atoms at rest and no spin. η is that tensor's asymmetry, from 0 to 1, and near 1 the sign of C_Q means little. Q is 2.85783 for ²H, −25.58 for ¹⁷O, 772 for ¹¹⁵In, 107 for ⁷¹Ga and 122 for ⁶⁷Zn, in mb (Pyykkö, Mol. Phys. 116, 1328, 2018), the last good to 8%. The cores are frozen, so their polarisation is left out. The atoms described are any H, any hydroxyl's O, the nearest metal to any H on metal and, where electrons are trapped, the nearby metal or pair of metals whose spheres gain most s electrons in r²SCAN. Beside an H, those must also match the metals that hold the electrons in our DFT code. If that leaves no O or no metal, the most changed one is added, which is that within 4 Å whose 1s level the defect moves most, up or down. In, Ga and Zn count as bonded to O within 2.65, 2.35 and 2.5 Å, and to H within 2.45, 2.2 and 2.25, and H to O within 1.3.", "film's_making": "The film is modelled by 8 cubic, periodic and stoichiometric cells of 168 atoms, with no surface and no hydrogen of their own. A learned potential cooled each from a melt, at 10 K/ps from 1,900 to 700 K, at no pressure. r²SCAN relaxed the cells to zero pressure, though a cube keeps a shear stress of about 1 GPa, and aged them: it put a vacancy (neutral, and +2) or a proton at each O, or a hydride beside each metal atom, relaxed, undid that and relaxed again, and kept any form that was over 0.04 eV lower with no O–O or metal–metal bond. A wider search can still find lower ones. A sputtered or ALD film isn't made so, and its structure may differ.", "known_errors": "Against PySCF's r²SCAN with all electrons in 11 small molecules, the gradients at In, Ga and Zn were on average 10 to 12% too small with the usual potentials, and 2 to 4% with semicore ones, which free the next s and p shells. With either they were about 4% too small at O, and 3% too large at H. In four cells of amorphous InGaZnO₄, semicore potentials raised In's by 10%, Ga's by 9% and Zn's by 4%. No value here is corrected for that. In five defects' cells with the usual potentials, a cutoff of 600 eV or four k-points moved an element's in r²SCAN by under 1% on average. No larger cell was tried, and no second code has repeated a film.", "lab_check": "Against seven measured couplings of Zn, Ga and O in crystalline oxides and hydroxides, r²SCAN's median miss was 20%, which misses our bar of 15%, LAK's 20% and HSE06's 18%. r²SCAN's were 20 to 26% too small at three Ga, 43% at the one Zn, and up to 17% too large at three O. With semicore potentials, which we tried afterwards, its median miss was 18%. We found none at In or H, or in a film.", "series": "Quadrupole couplings: single H atoms in oxygen vacancies in amorphous InGaZnO₄", "cell": {"name": "cell 8, site 126", "atoms_with_no_defect": "In24 Ga24 Zn24 O96", "side_Å": 12.92, "film's_density_g/cm³": 5.84}, "charge": "−1", "hydrogen_is": "H on metal", "metals_about_the_vacant_site_in_the_perfect_film": "Ga2Zn", "atoms_within_4_Å_of_the_defect_or_described_below,_by_their_numbers_in_this_cell,_xyz_in_Å": "the vacant site: 3.82 0.48 1.47; H 167: 0.00 0.00 0.00; Ga 43: 1.17 -0.98 -0.57; O 128: 2.51 0.24 0.41; In 13: 2.35 -0.31 2.56; In 22: 4.16 2.04 2.81; In 3: -1.89 -1.18 -0.22; Zn 61: -0.29 1.21 -1.93; In 18: 4.28 -0.63 -0.58; O 127: -0.20 -2.38 -0.71; O 136: -2.02 0.09 1.51; O 88: 1.13 -0.26 -2.35; O 165: 0.32 2.53 -0.58; O 113: -2.04 0.36 -1.62; O 100: 2.38 2.88 1.55; O 138: 4.18 -2.01 2.70; Ga 37: 2.03 2.05 -0.04; O 97: 0.99 -1.86 1.94; O 104: 6.13 0.29 -0.42; In 1: -0.85 -1.02 2.95; O 99: 0.51 0.59 3.20; O 125: 6.32 2.70 1.96; O 156: -1.65 -2.53 1.50; O 76: 3.05 -0.47 4.67; Ga 26: 0.05 -3.27 1.12; O 144: 3.08 2.02 -1.55; O 87: 2.75 -1.98 -0.83; Ga 44: 4.71 -1.22 4.43; Zn 71: -5.75 1.37 0.72; O 146: 5.71 1.54 4.31; O 141: 5.56 -2.38 -0.04; Ga 35: -2.75 1.48 2.31; O 157: 4.88 3.97 -0.17", "about_this_form": ["In r²SCAN this form's highest filled level lies over the conduction edge or within 0.3 eV of it, so in a larger cell the band may take its electrons.", "Its H is bonded as at charge +1, and metals nearby trap the two further electrons. Except in Ga-rich films with no In, such forms nearly always lie over their site's form at +1 in HSE06, even with the Fermi level at the conduction edge."], "nuclei": [{"nucleus": "²H of atom 167", "is": "an H on metal", "neighbours_(and_how_many_O_each_metal_has)": "Ga at 1.63 Å (4 O), In at 2.24 Å (5 O); nearest O at 2.49 and 2.52 Å", "C_Q_MHz": {"r²SCAN": 0.048, "LAK": 0.05, "HSE06": 0.049}, "η": {"r²SCAN": 0.27, "LAK": 0.28, "HSE06": 0.26}}, {"nucleus": "¹⁷O of atom 144", "is": "the most changed O within 4 Å", "neighbours_(and_how_many_O_each_metal_has)": "Ga at 1.84 Å (4 O), Zn at 1.91 Å (4 O), Zn at 1.91 Å (4 O)", "from_the_defect_Å": 3.47, "in_the_perfect_film": "Ga at 1.87 Å (4 O), Zn at 1.98 Å (4 O), Zn at 2.03 Å (4 O), In at 2.43 Å (6 O)", "moved_from_there_Å": 0.54, "in_the_perfect_film_in_r²SCAN": {"C_Q_MHz": -3.32, "η": 0.51}, "C_Q_MHz": {"r²SCAN": 4.54, "LAK": 4.21, "HSE06": 4.71}, "η": {"r²SCAN": 0.67, "LAK": 0.72, "HSE06": 0.66}}, {"nucleus": "⁷¹Ga of atom 43", "is": "the nearest metal to an H on metal", "neighbours": "O at 1.88, 1.92, 1.97 and 2.05 Å; H at 1.63 Å; nearest metal Zn at 2.97 Å", "from_the_defect_Å": 1.63, "in_the_perfect_film": "O at 1.79, 1.84, 1.85 and 1.86 Å; nearest metal Zn at 3.14 Å", "moved_from_there_Å": 0.34, "in_the_perfect_film_in_r²SCAN": {"C_Q_MHz": -12.1, "η": 0.38}, "C_Q_MHz": {"r²SCAN": -25.5, "LAK": -25.9, "HSE06": -26.1}, "η": {"r²SCAN": 0.3, "LAK": 0.3, "HSE06": 0.29}}, {"nucleus": "¹¹⁵In of atom 22", "is": "a metal with a share of the trapped electrons", "neighbours": "O at 2.10, 2.21, 2.34 and 2.41 Å; nearest metal In at 2.98 Å", "from_the_defect_Å": 2.09, "in_the_perfect_film": "O at 2.09, 2.12, 2.12, 2.17 and 2.31 Å; nearest metal Ga at 3.13 Å", "moved_from_there_Å": 0.16, "s_electrons_gained_in_r²SCAN": 0.18, "in_the_perfect_film_in_r²SCAN": {"C_Q_MHz": 438, "η": 0.24}, "C_Q_MHz": {"r²SCAN": 396, "LAK": 396, "HSE06": 415}, "η": {"r²SCAN": 0.93, "LAK": 0.98, "HSE06": 0.95}}, {"nucleus": "¹¹⁵In of atom 13", "is": "a metal with a share of the trapped electrons", "neighbours": "O at 2.15, 2.15, 2.22, 2.23 and 2.50 Å; nearest metal In at 2.98 Å", "from_the_defect_Å": 2.0, "in_the_perfect_film": "O at 2.04, 2.09, 2.18, 2.19 and 2.38 Å; nearest metal Ga at 3.16 Å", "moved_from_there_Å": 0.28, "s_electrons_gained_in_r²SCAN": 0.05, "in_the_perfect_film_in_r²SCAN": {"C_Q_MHz": -294, "η": 0.36}, "C_Q_MHz": {"r²SCAN": 159, "LAK": 160, "HSE06": 170}, "η": {"r²SCAN": 0.67, "LAK": 0.72, "HSE06": 0.7}}], "other_atoms_within_4_Å": {"columns": "the atom (and its neighbours), its distance from the defect in Å, C_Q in MHz in the perfect film in r²SCAN, the same here in r²SCAN, LAK and HSE06, and η here in r²SCAN", "rows": ["O 128 (In2Ga2, was Ga2Zn) 1.70 -3.44 2.00 1.92 2.11 0.71", "In 3 (5 O and 1 H, was 5 O) 2.24 -223 -169 -166 -178 0.51", "Zn 61 (4 O) 2.30 -23.1 17.3 17.5 17.5 0.72", "In 18 (5 O, was 6 O) 2.37 -291 -346 -343 -365 0.29", "O 127 (InGa2Zn) 2.49 2.71 1.62 1.54 1.66 0.64", "O 136 (In2Ga, was In2GaZn) 2.52 -3.13 5.49 5.11 5.72 0.72", "O 88 (GaZn3, was GaZn2) 2.62 -3.00 -2.48 -2.42 -2.52 0.93", "O 165 (InGaZn) 2.62 3.99 6.16 5.79 6.35 0.20", "O 113 (InGaZn) 2.63 5.36 5.73 5.27 5.98 0.13", "O 100 (In2Ga) 2.80 5.41 5.73 5.31 5.96 0.50", "O 138 (In2Ga2) 2.80 1.76 -2.08 -2.01 -2.06 0.53", "Ga 37 (4 O) 2.81 20.4 23.8 23.6 24.4 0.47", "O 97 (In2Ga) 2.86 -5.01 -4.67 -4.40 -4.87 0.64", "O 104 (In2Zn2) 2.99 -2.57 -3.63 -3.35 -3.81 0.34", "In 1 (6 O) 3.23 -148 169 168 177 0.72", "O 99 (In2Ga) 3.30 5.67 5.30 4.87 5.55 0.37", "O 125 (InGa2Zn) 3.38 -1.97 -2.12 -1.95 -2.28 0.79", "O 156 (In3Ga) 3.38 -2.11 -2.39 -2.31 -2.45 0.83", "O 76 (In2Ga) 3.43 4.86 5.44 5.12 5.75 0.43", "Ga 26 (5 O) 3.45 -11.5 -13.4 -13.4 -13.8 0.40", "O 87 (In2Ga) 3.48 4.55 4.98 4.57 5.27 0.10", "Ga 44 (5 O) 3.53 29.0 29.8 30.1 30.8 0.30", "Zn 71 (4 O) 3.55 25.3 24.6 25.2 25.2 0.77", "O 146 (In2Ga) 3.58 4.04 4.32 3.99 4.50 0.33", "O 141 (In4) 3.67 -1.22 -1.14 -1.06 -1.19 0.58", "Ga 35 (4 O) 3.89 -14.3 -25.9 -26.0 -27.0 0.11", "O 157 (InGaZn) 3.99 4.71 4.80 4.49 5.00 0.43"]}, "run_times": ["r²SCAN ground state, with core levels and field gradients, in VASP, 2 runs (168 atoms): 492 to 870 s each on 16 vCPUs (AMD EPYC).", "LAK ground state, with core levels and field gradients, in VASP (168 atoms): 823 s on 16 vCPUs (AMD EPYC).", "HSE06 ground state, with core levels and field gradients, in VASP (168 atoms): 2,861 s on 16 vCPUs (Intel Xeon)."]}